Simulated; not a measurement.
{"formula": "MnW3(PO4)6", "space_group": "R3", "property": "dielectric response", "method": {"name": "r²SCAN+U (U = 1.7 eV on Mn and 3 eV on W) finite displacements for the vibrations and the Born charges, by forces and Berry phases, and HSE06 perturbation theory for the electronic permittivity, at 0 K, in its magnetic order", "program": "dft", "known_error": "In our tests of this method on magnetic insulators in which HSE06 gave a value, most of them with a U, the electronic permittivity was typically 5% from the measured one (12 crystals, whose mean errors reached 10%), and the static one typically 7% (15, many measured at room temperature, whose mean errors reached 21%), but no tested crystal had a moment on a 4d or 5d metal."}, "notes": ["Perturbation theory here doesn't take r²SCAN with spin, so the electronic permittivity is HSE06's, on the same structure.", "The indices and the reflectance, at normal incidence, hold well below the gap and above the vibrations, and the polarisability is by Clausius and Mossotti's relation. A single permittivity is a mean over directions, and the single index and the reflectance follow from the mean electronic permittivity. The principal indices are listed lowest first, and the birefringence is their spread.", "Tensors have x along a and y in the plane of a and b, and a Born tensor is that of the atom at its site's listed position, with a row for each direction of the field. An element's sites are numbered in the structure's order.", "The listed frequencies are harmonic, at Γ and transverse, with each degenerate set given once, and a negative one is imaginary. Stability away from Γ wasn't calculated.", "The values leave out spin–orbit coupling.", "The remaining notes are on the crystal's structure and ground state.", "The gap in r²SCAN+U may be too narrow, but a U on Mo or W can also open a gap in a crystal that is really a metal.", "The magnetic orders were compared without spin–orbit coupling, which is strong on W, and can change which is lowest.", "r²SCAN+U can choose the wrong magnetic order, or give one to a crystal that really has none."], "caution": "Some of these results are doubtful; see the notes after them.", "structure": {"cell": {"a": 8.628, "c": 21.889}, "sites": [["Mn", "3a", 0, 0, -0.0012], ["W", "3a", 0, 0, 0.2185], ["W", "3a", 0, 0, 0.5023], ["W", "3a", 0, 0, 0.7174], ["P", "9b", 0.0474, 0.385, 0.7758], ["P", "9b", 0.0548, 0.6731, 0.2778], ["O", "9b", -0.0277, 0.8114, 0.554], ["O", "9b", 0.0511, 0.2091, 0.7673], ["O", "9b", 0.0124, 0.8257, 0.2712], ["O", "9b", 0.0698, 0.227, 0.0568], ["O", "9b", 0.1488, 0.4684, 0.8361], ["O", "9b", 0.1426, 0.4898, 0.1223], ["O", "9b", 0.1754, 0.7401, 0.6127], ["O", "9b", 0.1787, 0.7218, 0.3344]], "relaxed_in": "r²SCAN+U (U = 1.7 eV on Mn and 3 eV on W)", "starting_structure": "a calculated one from the Materials Project"}, "values": {"static_permittivity": null, "electronic_permittivity": 3.63, "ionic_permittivity": null, "refractive_index": 1.9, "principal_refractive_indices": [1.899, 1.907, 1.907], "birefringence": 0.008, "reflectance_below_the_gap": 0.097, "electronic_polarisability_Å3_per_formula_unit": 52.4, "static_permittivity_tensor": null, "electronic_permittivity_tensor": [[3.64, 0, 0], [0, 3.64, 0], [0, 0, 3.61]], "born_charges_e": [{"site": "Mn", "mean": 2.72, "tensor": [[2.75, -0.32, 0], [0.32, 2.75, 0], [0, 0, 2.65]]}, {"site": "W1", "mean": 6.78, "tensor": [[7.14, -0.49, 0], [0.49, 7.14, 0], [0, 0, 6.04]]}, {"site": "W2", "mean": 8.07, "tensor": [[8.23, -0.3, 0], [0.3, 8.23, 0], [0, 0, 7.77]]}, {"site": "W3", "mean": 6.84, "tensor": [[6.62, -0.93, 0], [0.93, 6.62, 0], [0, 0, 7.27]]}, {"site": "P1", "mean": 4.73, "tensor": [[5.44, 0.25, 0.27], [-0.47, 4.87, 1.2], [-1.81, 1.17, 3.88]]}, {"site": "P2", "mean": 4.41, "tensor": [[5.14, -0.89, -0.4], [-1.01, 3.62, 0.09], [0.73, -0.86, 4.48]]}, {"site": "O1", "mean": -2.35, "tensor": [[-1.33, 0.66, -0.75], [0.94, -3.21, 2.08], [-0.81, 1.21, -2.52]]}, {"site": "O2", "mean": -2.68, "tensor": [[-1.97, 1.47, 0.64], [1.23, -4.19, -1.79], [1.01, -2.17, -1.89]]}, {"site": "O3", "mean": -2.38, "tensor": [[-2.73, 2.18, -1.27], [1.12, -2.7, 0.95], [-0.94, 1.33, -1.7]]}, {"site": "O4", "mean": -1.67, "tensor": [[-1.61, 0.17, 0.31], [0.15, -1.68, -0.29], [0.04, -0.53, -1.71]]}, {"site": "O5", "mean": -2.2, "tensor": [[-1.94, -1.23, -1.43], [-0.77, -2.31, -1.79], [-0.54, -1.31, -2.34]]}, {"site": "O6", "mean": -2.48, "tensor": [[-1.65, -1.35, -0.73], [-1.21, -3.86, -1.31], [-1.02, -1.93, -1.94]]}, {"site": "O7", "mean": -1.54, "tensor": [[-1.91, 0.09, -0.26], [0.11, -1.36, 0.1], [-0.39, -0.1, -1.34]]}, {"site": "O8", "mean": -1.98, "tensor": [[-2.07, 0.15, -1.16], [0.03, -1.05, -0.01], [-1.71, 0.1, -2.84]]}], "infrared_active_frequencies_cm-1": [-475, 41, 80, 101, 111, 113, 121, 128, 143, 145, 153, 162, 163, 186, 187, 203, 204, 217, 234, 245, 259, 270, 278, 282, 291, 310, 322, 337, 345, 366, 368, 390, 407, 410, 425, 431, 432, 464, 510, 543, 547, 554, 565, 579, 582, 587, 605, 629, 646, 660, 739, 805, 867, 899, 926, 938, 1027, 1045, 1059, 1109, 1121, 1189, 1215, 1235, 1235, 1271], "permittivity_that_each_adds": null, "other_optical_frequencies_cm-1": [], "highest_polar_longitudinal_frequency_cm-1": 1276}, "ground_state": {"method": "r²SCAN+U", "program": "dft", "energy_above_hull_meV_per_atom": 16, "magnetic_order": "ferromagnetic", "kind_of_order_is_decided_in_this_method": false}, "notes_on_the_results": {"notes": ["The static permittivity is too unsure to count as a result. A vibration at Γ is imaginary, at 475i cm⁻¹, so in r²SCAN+U the crystal would distort, unless zero-point motion or heat holds it. The ions' response holds only at a minimum. From the electrons and the real vibrations alone, the static permittivity would be 34.1 in the plane of a and b and 10.4 along c, with a mean of 26.2. That leaves out a polar vibration that came out imaginary or at zero, so a real crystal's value may be far higher for a field along that vibration's dipole.", "The lowest optical vibration's kinetic energy is 97% O, and the highest one's 61% O and 39% P.", "By site, the lowest vibration's kinetic energy is 27% O2, 27% O3, 20% O8 and 18% O5.", "Where the gap without exact exchange is narrow or closed, as it is here, HSE06's electronic permittivity can be far off.", "For comparison, the crystal was relaxed again and calculated wholly in PBEsol, with a U of 3.9 eV on Mn and 6.2 eV on W. Its volume there is 1.1% larger. Its gap on the k-mesh is then 1.26 eV. That gives a mean electronic permittivity of 3.90 and no firm static one, with the lowest vibration at 399i cm⁻¹. That relaxation, and any run in PBEsol with phonons or Berry phases, count in this record's times, but not in its values.", "The remaining notes are on the crystal's structure and ground state.", "The magnetic order is undecided, since the lowest states are too close to rank with confidence.", "The gap depends on the order: in r²SCAN+U and on the same k-points, another state, with opposed spins and no net moment, has a gap that is 0.12 eV wider."]}, "run_times": {"this_property": ["r²SCAN+U finite-difference Γ-point phonons with their ground state (34 atoms, 4×4×4 k-mesh, spin-polarised): 1.8 h on 16 vCPUs (Intel Xeon).", "r²SCAN+U single point with Berry-phase polarisation, 69 runs (34 atoms, 5×5×5 k-mesh, spin-polarised): 34 s to 4.7 min each on 16 vCPUs, summing to 3.7 h.", "HSE06 single point (34 atoms, 16 k-points, spin-polarised): 4.7 min on 16 vCPUs (Intel Xeon).", "HSE06 DFPT permittivity and Born charges with their ground state (34 atoms, 16 k-points, further k-points of its own for the field's response, spin-polarised): 16 min on 32 vCPUs (Intel Xeon).", "PBEsol+U single point, 2 runs (34 atoms, 3×3×3 k-mesh, spin-polarised): 44 to 54 s each on 4 vCPUs (Intel Xeon).", "PBEsol+U single point (34 atoms, 98 k-points, spin-polarised): 36 s on 16 vCPUs (Intel Xeon).", "PBEsol+U search for the lowest filling of the orbitals (34 atoms, 9 k-points, spin-polarised, light settings): 6.8 min on 4 vCPUs (Intel Xeon).", "PBEsol+U relaxation (34 atoms, 3×3×3 k-mesh, spin-polarised, 8 steps): 19 s on 16 vCPUs (Intel Xeon).", "PBEsol+U single point with band energies, 2 runs (34 atoms, 98 k-points, spin-polarised): 35 s (bands at 31 k-points) and 90 s (bands at 45 k-points) on 16 vCPUs (Intel Xeon).", "PBEsol+U DFPT Γ-point phonons, permittivity and Born charges with their ground state (34 atoms, 4×4×4 k-mesh, 4×4×4 k-mesh for the field's response in a reduced basis, spin-polarised): 2.3 h on 32 vCPUs (Intel Xeon).", "Together these used 174 vCPU-hours."]}}